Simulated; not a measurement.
{"formula": "CsTcHBr6", "space_group": "P-1", "property": "effective masses", "method": {"name": "r²SCAN+rVV10 without spin–orbit coupling or phonons, as the bare bands' conductivity masses, averaged over each edge's carriers at 300 K", "program": "The DFT code and BoltzTraP2 26.3.1"}, "notes": ["A carrier's mass is the harmonic mean over directions.", "The distance to the next band is the least at one k-point, among the states within 0.1 eV of the edge.", "The moments are held in their order, which a real crystal may have lost at 300 K. Another order, even of nearly the same energy, can halve or double a heavy mass.", "The remaining notes are on the crystal's structure and ground state.", "Without a U, the gap in r²SCAN+rVV10 of a compound with moments on an open d shell can be several times too narrow.", "r²SCAN+rVV10 can choose the wrong magnetic order, or give one to a crystal that really has none."], "caution": "Some of these results are doubtful; see the notes after them.", "values": {"electron_mass_mₑ": 12, "electron_masses_by_direction_mₑ": {"at 2° from [10−1]": 5.6, "at 8° from [111]": 20, "at 19° from [01−1]": 48}, "electron_density_of_states_mass_mₑ": 9.8, "effective_density_of_conduction_states_at_300_K_per_cm3": 7.7e+20, "distance_to_the_next_conduction_band_of_its_spin_eV": 0.06, "hole_mass_mₑ": 2.8, "hole_masses_by_direction_mₑ": {"at 13° from [01−1]": 2.0, "at 9° from [011]": 2.5, "at 11° from the normal to the bc plane": 5.9}, "hole_density_of_states_mass_mₑ": 2.7, "effective_density_of_valence_states_at_300_K_per_cm3": 1.1e+20, "distance_to_the_next_valence_band_of_its_spin_eV": 0.05}, "structure": {"cell": {"a": 6.43, "b": 6.419, "c": 6.687, "alpha": 77.95, "beta": 77.98, "gamma": 94.67}, "sites": [["Cs", "1a", 0, 0, 0], ["Tc", "1h", 0.5, 0.5, 0.5], ["H", "1g", 0, 0.5, 0.5], ["Br", "2i", 0.159, 0.3121, 0.4377], ["Br", "2i", 0.2862, 0.5648, 0.8325], ["Br", "2i", 0.4293, 0.8491, 0.2972]], "relaxed_in": "r²SCAN+rVV10", "starting_structure": "a calculated one from the Alexandria database"}, "ground_state": {"method": "r²SCAN+rVV10", "program": "dft", "energy_above_hull_meV_per_atom": 35, "magnetic_order": "antiferromagnetic"}, "notes_on_the_results": {"notes": ["The magnetic cell is twice as large as the crystal's primitive cell. That folds the bands, so the next band can be the same one, brought from another wavevector."], "on_the_method": {"known_error": "We have no test on magnets or on bands as narrow as its electrons', whose masses depend strongly on the functional, and whose real carriers often hop as small polarons."}}, "run_times": {"this_property": ["r²SCAN+rVV10 single point with band energies, 5 runs (18 atoms, 72 k-points, spin-polarised): from 35 s (bands at 141 k-points) to 58 s (bands at 298 k-points) on 16 vCPUs, summing to 4.0 min.", "BoltzTraP2, band interpolation and Boltzmann transport (18 atoms, 18 bands, 461 irreducible k-points): 9 s on 4 vCPUs (Intel Xeon).", "Together these used 64 vCPU-minutes."]}}